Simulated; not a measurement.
{"step": "SiICH3* → CH3* + SiI*", "face": "C54-TiSi₂(111)", "about": "Part of a network of reactions for the thermal atomic layer deposition of TiSi2 on itself. The slab was cut from the crystal at rev-vdW-DF2's lattice (a = 4.805, b = 8.267, c = 8.541 Å), and is 6.9 Å thick, with its lowest 42% of atoms held and Si outermost. In rev-vdW-DF2 it had the lowest surface energy of 26 endings of 9 low-index faces that aren't polar, each in its smallest cell, at chemical potentials midway between those of the film's equilibria with its two neighbouring solids. In rev-vdW-DF2's tests of this slab with Cl, CO and an adatom, a finer k-mesh than the energies' moved an energy of adsorption by up to 0.01 eV (1.1%), a wider cell (where the site was the same) by 0.006 eV (0.5%), and more held layers by 0.04 eV (3.5%), where the percentages are of those energies' mean size. The film is taken to be this form of the crystal, though it may grow in another, or be amorphous.", "method": "Plane-wave PAW DFT in our DFT code. rev-vdW-DF2 made the structures and vibrations, from starts that learned potentials proposed, and r²SCAN+rVV10, optB88-vdW and RPBE are single points on those structures. optB88-vdW is close kin to rev-vdW-DF2, so their agreement shows little, and RPBE has no dispersion, so it binds large fragments too weakly. A star marks what is adsorbed. Each fragment is alone in its cell on a clean face, where a film that grows is crowded and rough. Energies are electronic, with no zero-point energy unless they say so. The slab is Ti24Si48, with its lowest 30 atoms held, in a cell of 1.36 nm² by 22.5 Å, with a dipole correction. Its k-mesh is 2×2 shifted for structures and 3×3 for energies, which are extrapolated from a Gaussian smearing of 0.2 eV. Each energy had a search for lower electronic states. rev-vdW-DF2's also tested for a magnet, and the other methods have spin only where it found one. Wavenumbers are with the slab held still, so by the reduced mass the stretch of a bond to one of its atoms is too low, by up to about half where that atom is much the lighter. Reactants and products are each at their lowest found, and apart, from runs that aren't among those timed here. Atoms count as bonded within 1.22 times the sum of their covalent radii plus 0.1 Å, and hollows of different stacking aren't told apart.", "search": "The learned potential PET-MAD began 18 scans and 40 guesses with the bonds half made, and refined the lowest, which it also tried at 24 other places. Another learned potential climbed from 32 copies of the lowest tops. DFT tried 4 of the lowest paths, and a lower one may exist. Moves between sites and conformers are taken to be faster than the step. One calculator jumped between all these structures, which is the likely cause of any warning on its trajectory's energy.", "known_errors": ["Against 15 barriers of small molecules on Ru, Rh, Ir and NiAl, derived from measurements (three are those of functionals that match molecular beams, one of them RPBE), the mean absolute error was 0.41 eV (46% of the mean size) in rev-vdW-DF2, 0.50 (55%) in r²SCAN+rVV10, 0.35 (39%) in optB88-vdW and 0.16 (18%) in RPBE. On average rev-vdW-DF2 put the 7 from the gas 0.56 eV (77%) too low, the 5 splittings on the surface 0.29 eV (31%) too low and the 3 recombinations 0.28 eV (22%) too high. In rev-vdW-DF2, 29 differences between them of over 0.2 eV (0.87 on average) were 58% off, and 86% had the right sign. So rev-vdW-DF2 missed our pass mark (0.2 eV and 25%, with differences under 50% off and 85% right in sign). RPBE met it. Trends between faces are barely tested. No measured case had a halogen, a precursor or a large ligand, or was on Mo or a silicide.", "A random 162 steps were searched again on PET-MAD alone, about three times as hard and from another seed. In rev-vdW-DF2 its top was over 0.1 eV lower (about 14% of a typical barrier) in 24, and that much higher in 11. Only 10 of the lower ones were converged saddles that lead to the products, and those were at most 0.5 eV lower.", "As a test of the program alone, VASP made r²SCAN+rVV10 single points on the same structures for 1099 steps of smaller fragments without spin. Its barriers differed from our DFT code's by a mean 0.004 eV (0.6% of their mean size), and by at most 0.03."], "outcome": "The top is a saddle that was converged on DFT's forces, with a negative curvature along its mode. DFT relaxations from its two sides gave the structures before and after it. Those could stop at 0.05 eV/Å, so either may be a shelf and no true minimum.", "top_above_the_reactants_eV": {"rev-vdW-DF2": 1.31, "r²SCAN+rVV10": 1.42, "optB88-vdW": 1.33, "RPBE": 1.27, "range": "0.15 eV, 11% of their mean size (0.11 eV without RPBE)"}, "reaction_energy_eV": {"rev-vdW-DF2": 0.36, "r²SCAN+rVV10": 0.42, "optB88-vdW": 0.48, "RPBE": 0.48, "range": "0.12 eV, 28% of their mean size (0.12 eV without RPBE)", "signs": "agree"}, "rates": {"about": "By transition-state theory, at kT/h over the highest in free energy of the top and the two sides, with no tunnelling, diffusion or count of equivalent paths. Where two fragments meet, a constant is per site, and is to be multiplied by both coverages. The adsorbate's atoms vibrate harmonically on a rigid slab, with imaginary modes and those under 50 cm⁻¹ raised to that, which understates the entropy of what is loosely bound.", "°C": [200, 300, 400], "forward": {"rev-vdW-DF2_zero_point_change_to_the_top_eV": -0.05, "rev-vdW-DF2_prefactor_over_the_top_at_300_°C_per_s": "1.3e+13", "log10_rate_constant_per_s": {"rev-vdW-DF2": [-0.4, 2.0, 3.7], "r²SCAN+rVV10": [-1.5, 1.1, 2.9], "optB88-vdW": [-0.6, 1.8, 3.6], "RPBE": [0.1, 2.4, 4.1], "range": [1.6, 1.3, 1.2], "range_without_RPBE": [1.1, 0.9, 0.8]}}, "backward": {"rev-vdW-DF2_zero_point_change_to_the_top_eV": -0.03, "rev-vdW-DF2_prefactor_over_the_top_at_300_°C_per_s": "2.4e+13", "log10_rate_constant_per_s": {"rev-vdW-DF2": [3.6, 5.3, 6.6], "r²SCAN+rVV10": [3.0, 4.9, 6.2], "optB88-vdW": [4.6, 6.2, 7.3], "RPBE": [5.3, 6.8, 7.8], "range": [2.3, 1.9, 1.6], "range_without_RPBE": [1.6, 1.3, 1.1]}}}, "in_rev-vdW-DF2": {"apart": {"SiICH3*": "Si to 2 Si and 1 Ti", "CH3*": "C to 1 Si", "SiI*": "Si to 3 Si and 2 Ti"}, "along_the_path": {"before": {"eV_against_the_top_on_the_structures_mesh": -1.32, "parting_C1–Si5_Å": 1.89, "bonded": "Si to 2 Si and 1 Ti"}, "top": {"eV_against_the_top_on_the_structures_mesh": 0.0, "parting_C1–Si5_Å": 2.4, "bonded": "C to 1 Si; Si to 2 Si and 1 Ti"}, "after": {"eV_against_the_top_on_the_structures_mesh": -0.78, "parting_C1–Si5_Å": 4.18, "bonded": "C to 1 Si; Si to 3 Si and 2 Ti"}}, "at_the_top": {"bonds_to_the_slab_Å": {"C1–Si(s)": [2.11], "Si5–Ti(s)": [2.42], "Si5–Si(s)": [2.43, 2.47]}, "own_bonds_Å": {"C1–H2": 1.1, "C1–H3": 1.1, "C1–H4": 1.1, "C1–Si5": 2.4, "Si5–I6": 2.5}, "bader_charge_e": -0.56, "bader_charges_e": {"C1": -0.66, "H2": 0.04, "H3": 0.04, "H4": 0.05, "Si5": 0.37, "I6": -0.41}, "work_function_eV": {"clean": 4.68, "with_it": 4.49}, "d_band_centre_of_the_bonded_atoms_when_clean_eV": 1.13, "largest_move_of_a_slab_atom_Å": 0.41, "wavenumbers_cm-1": "251i 45i 18 42 94 116 165 219 350 419 610 688 1183 1365 1385 2911 2965 3026", "structure_Å": "C1 0.00 0.00 2.09; H2 0.73 -0.81 1.98; H3 0.21 0.57 3.01; H4 -0.99 -0.45 2.28; Si5 1.21 1.89 1.23; I6 2.03 2.80 3.41; Si(s) -0.67 0.66 0.20; Ti(s) 0.67 2.60 -1.02; Si(s) 2.65 0.99 -0.51"}}, "run_times": ["a search for a fragment's poses with the learned potential PET-MAD (78 atoms): 437 s on 16 vCPUs (AMD EPYC).", "a search for a step's saddles with the learned potential PET-MAD (78 atoms): 1,020 s on 16 vCPUs (AMD EPYC).", "rev-vdW-DF2 search for a saddle and its ends in our DFT code, with the learned potential PET-MAD choosing the steps, 2 runs (78 atoms): 524 to 952 s each on 16 vCPUs (AMD EPYC).", "rev-vdW-DF2 relaxation of a slab in our DFT code (72 atoms): 25 s on 16 vCPUs (AMD EPYC).", "rev-vdW-DF2 single point on a slab in our DFT code, with a search for lower electronic states, 3 runs (72 to 78 atoms): 15 to 307 s each on 16 vCPUs (AMD EPYC).", "r²SCAN+rVV10 single point on a slab in our DFT code, with a search for lower electronic states, 2 runs (72 to 78 atoms): 68 to 132 s each on 16 vCPUs (AMD EPYC).", "optB88-vdW single point on a slab in our DFT code, with a search for lower electronic states, 2 runs (72 to 78 atoms): 23 to 43 s each on 16 vCPUs (AMD EPYC).", "RPBE single point on a slab in our DFT code, with a search for lower electronic states, 2 runs (72 to 78 atoms): 31 to 45 s each on 16 vCPUs (AMD EPYC).", "searches for saddles and their ends with a learned potential, and not DFT (78 atoms): 47 s on one shared H100.", "rev-vdW-DF2 force constants of an adsorbate by finite differences in our DFT code (78 atoms): 589 s on 16 vCPUs (AMD EPYC)."]}